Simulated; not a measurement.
{"formula": "YTiSb", "space_group": "I4/mmm", "property": "orbital make-up of the electronic states", "method": {"name": "r²SCAN, with Löwdin's projections of the states", "program": "our DFT code", "known_error": "In our tests on 61 crystals, our DFT code and VASP agreed within 0.05 eV on a centre and 1 point on a share nine times in ten, but another choice of orbitals often changes a share by 10 to 60% of itself, and typically moves a centre by 0.1 eV, or by 0.3 for an early metal's d and 0.7 for a metal's p."}, "notes": ["Our DFT code projects the states on free atoms' orbitals, made orthogonal by Löwdin's method, and our own script averages over energy, so counts and shares are approximate.", "A shell's centre is the mean energy of the middle 80% of its filled states, over all its element's atoms, and its marks are the means around their 10% and 90% points. Its count includes its share of the bonds, so a formally empty shell has one too.", "Energies are from the Fermi level, and states are counted down to −17 eV. A shell may have gaps between its marks, so its centre is a mean and needn't be a level. Weight in a distant band can pull a mark far out, and the centre too.", "Densities of states are of both spins, and are converged to about 5%, except beside narrow peaks and in dips. Those at the Fermi level are averaged over about 0.1 eV, so beside a steep edge they take in its tail.", "The rest of the states lies in shells that aren't named, such as most elements' outer s, or in no orbital, as between the atoms. Most metals' empty p shells aren't projected on, so their neighbours' counts and shares take in part of that weight.", "The d shell of Y is wide enough to take in part of the neighbours' states, so its weight in the filled states and at the Fermi level can be too high.", "These states are calculated without spin–orbit coupling, which would split Sb 5p.", "The remaining notes are on the crystal's structure and ground state.", "r²SCAN can give a metal moments that are too large, or that the real one lacks, and can choose the wrong order."], "structure": {"cell": {"a": 4.255, "c": 15.815}, "sites": [["Y", "4e", 0, 0, 0.1713], ["Ti", "4c", 0, 0.5, 0], ["Sb", "4e", 0, 0, 0.3721]], "relaxed_in": "r²SCAN", "starting_structure": "a calculated one from the Alexandria database"}, "values": {"filled_shells": {"Y 4d": {"electrons_per_atom": 2.3, "centre_eV": -1.97, "lower_mark_eV": null, "upper_mark_eV": -0.2}, "Ti 3d": {"electrons_per_atom": 2.9, "centre_eV": -1.15, "lower_mark_eV": -3.5, "upper_mark_eV": -0.2}, "Sb 5s": {"electrons_per_atom": 1.5, "centre_eV": -10.01, "lower_mark_eV": -10.6, "upper_mark_eV": -8.7}, "Sb 5p": {"electrons_per_atom": 3.9, "centre_eV": -3.29, "lower_mark_eV": -4.7, "upper_mark_eV": -2.1}}, "states_at_the_fermi_level_per_eV_per_atom": 0.6, "mean_states_per_eV_per_atom_in_ranges_from_the_fermi_level": {"−1.5 to 0 eV": 0.85, "−0.3 to 0 eV": 0.92, "0 to 0.3 eV": 0.41, "0 to 1.5 eV": 0.66}, "shares_at_the_fermi_level_percent": {"Ti 3d": 49, "Y 4d": 42, "Sb 5p": 3, "the rest": 6}, "states_at_the_fermi_level_per_eV_per_atom_of_its_element": {"Y 4d": 0.75, "Ti 3d": 0.88, "Sb 5s": 0.003, "Sb 5p": 0.057}}, "ground_state": {"method": "r²SCAN", "program": "our DFT code", "energy_above_hull_meV_per_atom": 54, "magnetic_order": "antiferromagnetic"}, "notes_on_the_results": {"notes": ["Part of Y 4d lies far down, among the s bands, which pull its lower mark down to −6.6 eV, so that isn't given as a value.", "Within 1.5 eV of the Fermi level the density of states, per eV and atom and averaged over about 0.1 eV, is highest (1.38) at −0.45 eV. It stays above half of that from −0.88 to −0.08 eV. Within 1.5 eV of the Fermi level it is lowest (0.31) at +0.25 eV."]}, "run_times": {"this_property": ["Our DFT code, r²SCAN single point with density of states (12 atoms, 294 k-points, 1,584-point k-mesh for the density of states, spin-polarised): 3.0 min on 16 vCPUs (Intel Xeon)."]}}